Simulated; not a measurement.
{"formula": "CaB4S7", "space_group": "Pmn2_1", "property": "band gap", "method": {"name": "HSE06, without phonons or spin–orbit coupling, but for the values that name the coupling", "program": "dft", "known_error": "In our tests on 150 semiconductors to which it gave 1 to 4 eV, HSE06 missed the measured gap by 0.3 eV on average, and was up to about 1 eV too narrow in ionic ones."}, "notes": ["Coordinates of k are in the reciprocal axes of the conventional cell."], "structure": {"cell": {"a": 13.165, "b": 5.469, "c": 5.27}, "sites": [["Ca", "2a", 0, 0.1569, 0], ["B", "4b", 0.1228, 0.6694, 0.3721], ["B", "4b", 0.2475, 0.1744, 0.389], ["S", "2a", 0, 0.8238, 0.4878], ["S", "4b", 0.1232, 0.3328, 0.4668], ["S", "4b", 0.1255, 0.7124, 1.0106], ["S", "4b", 0.2402, 0.8385, 0.5111]], "relaxed_in": "r²SCAN", "starting_structure": "a calculated one from the Alexandria database"}, "values": {"band_gap_eV": 3.77, "gap_type": "indirect", "valence_top_at": "zone-boundary point k = (0.5, 0, 0.5)", "conduction_bottom_at": "Γ", "least_direct_gap_eV": 3.82, "least_direct_gap_at": "Γ", "band_gap_with_spin_orbit_eV": 3.76}, "ground_state": {"method": "r²SCAN", "program": "dft", "energy_above_hull_meV_per_atom": 43, "band_gap_eV": 3.09, "magnetic_order": "none"}, "notes_on_the_results": {"notes": ["The gap with spin–orbit coupling is HSE06's, less the 0.01 eV that the coupling takes from the gap in r²SCAN on this structure."]}, "run_times": {"this_property": ["HSE06 single point with band energies (24 atoms, 18 k-points, bands at 8 k-points): 31 s on 16 vCPUs (AMD EPYC).", "r²SCAN+SOC single point with band energies (24 atoms, 36 k-points, with a search for the band edges over many further k-points): 1.9 min on 16 vCPUs (AMD EPYC).", "Together these used 38 vCPU-minutes.", "Of these, the runs added for a study of the band edges with spin–orbit coupling (methods run: r²SCAN+SOC) used 30 vCPU-minutes.", "A calculation may also rest on runs that weren't added for it."]}}